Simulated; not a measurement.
{"subject": "Diffusion of one Pt adatom at a close-packed step of Mo(110)", "series": ["Adatoms at a close-packed step of Mo(110), in which the adatom changes", "Pt adatoms at a close-packed step of metals' bcc (110) faces, in which the substrate's metal changes"], "substrate": "The cell has Mo₈₀ and one adatom, in 10.89 × 11.76 Å at 90°, and is 24.7 Å high. It was cut from the bcc crystal (a = 3.143 Å in r²SCAN+rVV10), with close-packed rows along x, and its lowest 40 atoms are held. The slab is the vicinal (5 4 1) face, whose straight steps have no kinks and lie only four or five rows apart. The clean slab was relaxed in each semilocal method, also from one random shake, which found nothing lower by over 0.02 eV. No other reconstruction was tried, whatever the real face does.", "method": {"r²SCAN+rVV10": "Plane-wave PAW in the DFT code, with a cutoff of 570 eV (the middle of a smooth one), 3 × 3 k-points centred on Γ, Gaussian smearing of 0.15 eV extrapolated to zero, and a dipole correction. Sites and saddles were run without spin, unless a test of each found a lower magnetic state. Each site and saddle is converged to 0.03 eV/Å on DFT's own forces, and each saddle's DFT curvature along its path is negative or nearly zero, unless a doubt says otherwise. Forces had an SCF tolerance of 1e-6 eV an atom, which is looser than the default. Each energy had the default, and the program's search for lower electronic states. In a magnetic slab that search keeps the order of the slab's moments.", "PBEsol": "Converged in the same way at its own lattice constant (-0.4%), with a cutoff of 420 eV. Its points began at r²SCAN+rVV10's, and it had no search of its own for other sites or paths.", "RPBE": "Converged in the same way at its own lattice constant (+1.0%), with a cutoff of 420 eV. Its points began at r²SCAN+rVV10's, and it had no search of its own for other sites or paths.", "search": "The learned potential PET-MAD-S v1.6.0 and then PET-OMAD-S v1.0.0, corrected to this case's 43 r²SCAN+rVV10 points, proposed the structures. From 25 unlike places it found 4 sites and traced 6 paths between sites, and 1 exchange with one surface atom, of which DFT followed the lowest if it came within about 0.6 eV of the hops. Every energy here is DFT's, but which sites a saddle joins, and the stability of each point in other directions, rest on that corrected potential.", "left_out": "The energies have no zero-point or thermal part, and no spin–orbit coupling. The cell is neutral, and the surface has no defects but those named."}, "known_errors": ["Against 5 measured barriers along steps, r²SCAN+rVV10's median error is 35% (0.27 eV), and against 10 measured Ehrlich–Schwoebel barriers it is 0.15 eV (120% of their mean size), with 0.68 eV the worst. PBEsol's are 39% and 136%, and RPBE's 30% and 98%. Always guessing the median measured value would err by 18% and 0.05 eV (44%), so both miss our marks. It was noticed afterwards that one measured descent probably counts from a trap at the step's brink. Counted so, r²SCAN+rVV10's median error falls to 0.10 eV (85%), which still misses. Real steps have kinks, at which descent can be easier. On flat faces, mostly of metals, r²SCAN+rVV10's barriers have a median error of 26% against 87 measurements, which misses our mark of 20%.", "Against 26 measured adsorption energies of metal atoms, nearly all on metals, r²SCAN+rVV10's median error is 26% (0.53 eV; always guessing the measured median gives 15%), and it binds too strongly in 21. That misses our mark of 10%.", "A harder search from other starts, begun on another potential, was made for 7 random cases of this sort (1 slower one had not ended, and may do worse). It changed none of 27 barriers by over 0.03 eV, and 1 more had a value in only one of the searches. Rearranged structures are only met by chance, and it met one over 0.1 eV below the usual search's lowest in none of those cases.", "In 4 random cases at steps, one more layer with a finer k-mesh and more vacuum changed barriers by a mean of 0.02 eV (4% of their mean size) and at most 0.05 eV, and adsorption energies by a mean of 0.01 eV (1% or less of their mean size) and at most 0.01 eV. It changed one case's Ehrlich–Schwoebel barriers by more, from +0.09 to -0.06 eV by a hop, and from -0.07 to -0.16 by exchange. Wider terraces weren't tried. "], "meanings": "An adsorption energy is from the clean slab and the free atom, and is negative where the atom binds. The terrace's hop runs along the step, between the first and second rows behind the edge's own. A barrier for descending counts from the lowest site at the brink, or from the terrace's if the brink has none. An Ehrlich–Schwoebel barrier is the descent's saddle less that of the terrace's hop. In an exchange the adatom takes the place of an atom of the edge, and pushes it out to the step's foot. Exchange on the terrace and along the foot isn't covered, though on some (100) faces it is the terrace's easier move.", "doubts": ["Some of these results are doubtful; see the notes after them."], "energies_eV": {"barrier for hopping on the terrace": {"r²SCAN+rVV10": 0.623, "PBEsol": 0.609, "RPBE": 0.528}, "barrier for hopping along the step's foot": {"r²SCAN+rVV10": 0.483, "PBEsol": 0.478, "RPBE": 0.386}, "barrier for descending by a hop": {"r²SCAN+rVV10": 0.73, "PBEsol": 0.779, "RPBE": 0.565}, "Ehrlich–Schwoebel barrier, by a hop": {"r²SCAN+rVV10": 0.274, "PBEsol": 0.297, "RPBE": 0.151}, "barrier for descending by exchange": {"r²SCAN+rVV10": 0.88, "PBEsol": 0.847, "RPBE": 0.891}, "Ehrlich–Schwoebel barrier, by exchange": {"r²SCAN+rVV10": 0.424, "PBEsol": 0.365, "RPBE": 0.477}, "energy at the step's foot, from the terrace": {"r²SCAN+rVV10": -0.422, "PBEsol": -0.47, "RPBE": -0.267}, "adsorption energy at the step's foot": {"r²SCAN+rVV10": -7.06, "PBEsol": -7.334, "RPBE": -5.929}}, "agreement_between_methods": ["The barrier for hopping along the step's foot spans 0.097 eV among these 3 methods, or 22% of their mean size.", "The adsorption energy at the step's foot spans 1.405 eV among these 3 methods, or 21% of their mean size.", "Of descent by a hop and descent by exchange, descent by a hop is lower in r²SCAN+rVV10, PBEsol and RPBE.", "They agree on the sign of each energy that more than one of them gives."], "rates_per_second": {"about": "At 25, 100, 250 and 400 °C, for crossing one copy of that saddle from the site that its barrier counts from, by transition-state theory with no tunnelling or recrossing. Every method takes r²SCAN+rVV10's prefactors, which treat the adatom alone, on a held slab, as a quantum harmonic oscillator. The prefactors haven't been checked against measurements, and an error of 0.1 eV in a barrier changes a rate 49-fold at 25 °C and 5.6-fold at 400 °C.", "hopping on the terrace": {"prefactor": "1.0e12, 1.0e12, 1.0e12, 1.0e12 (from vibrations of 1.0, 2.6 and 4.3 THz at the site, and 2.4 and 4.4 THz across the saddle)", "r²SCAN+rVV10": "3.0e1, 3.9e3, 1.0e6, 2.2e7", "PBEsol": "5.1e1, 6.0e3, 1.4e6, 2.8e7", "RPBE": "1.2e3, 7.4e4, 8.2e6, 1.1e8", "fastest_over_slowest": "40, 19, 8.2, 5.1"}, "hopping along the step's foot": {"prefactor": "1.7e12, 1.7e12, 1.7e12, 1.7e12 (from vibrations of 1.9, 2.3 and 3.8 THz at the site, and 2.4 and 4.0 THz across the saddle)", "r²SCAN+rVV10": "1.1e4, 5.0e5, 3.7e7, 4.0e8", "PBEsol": "1.4e4, 5.8e5, 4.1e7, 4.4e8", "RPBE": "5.0e5, 1.0e7, 3.2e8, 2.1e9", "fastest_over_slowest": "44, 20, 8.6, 5.3"}, "descending by a hop": {"prefactor": "1.1e12, 1.1e12, 1.1e12, 1.1e12 (from vibrations of 1.2, 2.5 and 4.2 THz at the site, and 2.3 and 4.6 THz across the saddle)", "r²SCAN+rVV10": "5.3e-1, 1.6e2, 1.1e5, 3.9e6", "PBEsol": "7.8e-2, 3.5e1, 3.6e4, 1.7e6", "RPBE": "3.2e2, 2.7e4, 4.1e6, 6.8e7", "fastest_over_slowest": "4.1e3, 7.8e2, 1.2e2, 40"}, "descending by exchange": {"prefactor": "1.0e12, 1.0e12, 1.0e12, 1.0e12 (assumed to be that for hopping on the terrace, so these rates may be tenfold off or more)", "r²SCAN+rVV10": "1.3e-3, 1.3e0, 3.4e3, 2.6e5", "PBEsol": "4.8e-3, 3.7e0, 7.0e3, 4.6e5", "RPBE": "8.7e-4, 9.3e-1, 2.6e3, 2.1e5", "fastest_over_slowest": "5.5, 3.9, 2.7, 2.1"}}, "sites_and_saddles_in_r²SCAN+rVV10": {"terrace site": {"nearest_neighbours_A": "1 Mo at 2.50, 1 Mo at 2.51, 1 Mo at 2.86, 1 Mo at 2.92", "distance_beyond_the_edge's_row_A": -3.73, "height_over_the_edge's_row_A": 1.99, "most_displaced_atom_of_the_slab": "Mo, by 0.11 Å", "adatom's_Bader_charge_e": -0.82, "adatom's_Hirshfeld_moment_muB": 0.0, "cell's_moment_muB": 0.96, "change_in_the_work_function_eV": -0.1, "atoms_around_the_adatom_A": "Pt 0.00 0.00 0.00; Mo -0.98 -1.65 -1.60; Mo 0.92 1.01 -2.11; Mo 1.80 -1.57 -1.57; Mo -1.86 0.93 -2.05; Mo -0.06 -0.76 -3.93"}, "saddle on the terrace": {"energy_over_the_terrace_site_eV": 0.623, "nearest_neighbours_A": "1 Mo at 2.46, 1 Mo at 2.47", "distance_beyond_the_edge's_row_A": -3.76, "height_over_the_edge's_row_A": 2.06, "most_displaced_atom_of_the_slab": "Mo, by 0.15 Å", "adatom's_Bader_charge_e": -0.8, "adatom's_Hirshfeld_moment_muB": 0.0, "cell's_moment_muB": 0.98, "change_in_the_work_function_eV": -0.04, "adatom's_rough_share_of_the_motion_along_the_path": 0.93, "atoms_around_the_adatom_A": "Pt 0.00 0.00 0.00; Mo -0.53 0.98 -2.20; Mo 0.53 -1.73 -1.68; Mo 2.25 0.87 -2.12; Mo -2.26 -1.58 -1.66; Mo -3.19 0.90 -2.15; Mo 3.19 -1.62 -1.68"}, "site at the brink": {"energy_over_the_terrace_site_eV": 0.166, "nearest_neighbours_A": "1 Mo at 2.52, 1 Mo at 2.54, 1 Mo at 2.82, 1 Mo at 2.88", "distance_beyond_the_edge's_row_A": -1.14, "height_over_the_edge's_row_A": 1.96, "most_displaced_atom_of_the_slab": "Mo, by 0.13 Å", "adatom's_Bader_charge_e": -0.83, "adatom's_Hirshfeld_moment_muB": 0.0, "cell's_moment_muB": 1.04, "change_in_the_work_function_eV": -0.02, "atoms_around_the_adatom_A": "Pt 0.00 0.00 0.00; Mo 0.95 1.09 -2.07; Mo -1.04 -1.56 -1.72; Mo 1.79 -1.42 -1.66; Mo -1.81 0.97 -2.02; Mo -0.10 -0.73 -3.90"}, "saddle of the descent by a hop": {"energy_over_the_terrace_site_eV": 0.897, "nearest_neighbours_A": "1 Mo at 2.44, 1 Mo at 2.48", "distance_beyond_the_edge's_row_A": 0.96, "height_over_the_edge's_row_A": 1.84, "most_displaced_atom_of_the_slab": "Mo, by 0.12 Å", "adatom's_Bader_charge_e": -0.73, "adatom's_Hirshfeld_moment_muB": 0.0, "cell's_moment_muB": 1.07, "change_in_the_work_function_eV": 0.07, "adatom's_rough_share_of_the_motion_along_the_path": 0.99, "atoms_around_the_adatom_A": "Pt 0.00 0.00 0.00; Mo 1.40 0.57 -1.91; Mo -1.45 0.59 -1.92; Mo 0.41 3.05 -2.40; Mo 0.41 -1.17 -3.70; Mo -0.52 1.35 -4.21"}, "saddle of the descent by exchange": {"energy_over_the_terrace_site_eV": 1.046, "nearest_neighbours_A": "1 Mo at 2.56, 1 Mo at 2.57, 1 Mo at 2.66, 1 Mo at 2.83", "distance_beyond_the_edge's_row_A": -0.68, "height_over_the_edge's_row_A": 1.27, "most_displaced_atom_of_the_slab": "Mo, by 1.50 Å, with its neighbours 1 Mo at 2.36, 1 Mo at 2.43, 1 Pt at 2.56, 1 Mo at 2.79 Å", "adatom's_Bader_charge_e": -0.97, "adatom's_Hirshfeld_moment_muB": 0.0, "cell's_moment_muB": 1.04, "change_in_the_work_function_eV": 0.11, "adatom's_rough_share_of_the_motion_along_the_path": 0.38, "atoms_around_the_adatom_A": "Pt 0.00 0.00 0.00; Mo 0.12 -2.34 -1.01; Mo -1.28 1.63 -1.52; Mo 1.55 1.59 -1.47; Mo 2.48 -0.85 -1.07; Mo -2.86 -0.88 -1.15; Mo 0.54 -0.19 -3.28; Mo -2.14 -0.13 -3.36; Mo -1.29 -2.70 -2.87"}, "site at the step's foot": {"energy_over_the_terrace_site_eV": -0.422, "nearest_neighbours_A": "1 Mo at 2.54, 1 Mo at 2.65, 1 Mo at 2.67, 1 Mo at 2.78", "distance_beyond_the_edge's_row_A": 2.49, "height_over_the_edge's_row_A": -0.07, "most_displaced_atom_of_the_slab": "Mo, by 0.12 Å", "adatom's_Bader_charge_e": -0.97, "adatom's_Hirshfeld_moment_muB": 0.0, "cell's_moment_muB": 1.04, "change_in_the_work_function_eV": 0.06, "atoms_around_the_adatom_A": "Pt 0.00 0.00 0.00; Mo 1.08 0.69 -2.19; Mo -0.82 -1.89 -1.67; Mo -0.87 2.50 -0.35; Mo -1.74 0.67 -2.07; Mo 1.91 2.40 -0.39; Mo 1.91 -1.81 -1.69; Mo 0.05 3.21 -2.61; Mo 0.06 -1.00 -4.06"}, "saddle along the step's foot": {"energy_over_the_terrace_site_eV": 0.061, "nearest_neighbours_A": "1 Mo at 2.55, 1 Mo at 2.60, 1 Mo at 2.62", "distance_beyond_the_edge's_row_A": 2.6, "height_over_the_edge's_row_A": 0.08, "most_displaced_atom_of_the_slab": "Mo, by 0.11 Å", "adatom's_Bader_charge_e": -0.85, "adatom's_Hirshfeld_moment_muB": 0.0, "cell's_moment_muB": 1.05, "change_in_the_work_function_eV": 0.05, "adatom's_rough_share_of_the_motion_along_the_path": 0.94, "atoms_around_the_adatom_A": "Pt 0.00 0.00 0.00; Mo -0.55 0.76 -2.37; Mo 0.44 -1.77 -1.85; Mo 0.46 2.51 -0.56; Mo 2.24 0.75 -2.27; Mo -2.27 2.48 -0.56; Mo -2.28 -1.74 -1.86; Mo -3.24 0.75 -2.28; Mo 3.12 2.54 -0.54; Mo 3.15 -1.74 -1.89"}}, "clean_surface": {"work_function_eV": {"r²SCAN+rVV10": 4.47, "PBEsol": 4.47, "RPBE": 4.2}, "largest_Hirshfeld_moment_of_an_atom_muB": {"r²SCAN+rVV10": 0.27, "PBEsol": 0.0, "RPBE": 0.0}}, "free_atom": {"moment_muB": {"r²SCAN+rVV10": 2.0, "PBEsol": 2.0, "RPBE": 2.0}, "has_fractional_occupations_in": ["PBEsol"]}, "notes_on_the_results": {"doubts": ["The clean slab is magnetic in r²SCAN+rVV10 (up to 0.27 μB on an atom), but not in PBEsol and RPBE. That magnetism may be an error of the functional, which its values then carry."]}, "run_times": ["r²SCAN+rVV10 relaxation of a bulk metal in the DFT code (1 atoms): 9 s on 8 vCPUs (AMD EPYC).", "r²SCAN+rVV10 relaxation of a clean slab (80 atoms): 1,062 s on 16 vCPUs (AMD EPYC).", "search for sites and paths on the learned potential PET-MAD-S v1.6.0 (81 atoms): 375 s on 8 vCPUs (AMD EPYC).", "r²SCAN+rVV10 single points that steer the search in the DFT code, 7 runs (81 atoms): 288 to 3,691 s each on 16 vCPUs (AMD EPYC, Intel Xeon, Intel Xeon 6975P-C).", "search for sites and paths on the learned potential PET-OMAD-S v1.0.0, corrected to the DFT points so far, 3 runs (81 atoms): 264 to 599 s each on 8 vCPUs (AMD EPYC).", "r²SCAN+rVV10 points that settle a minimum, and its search for lower states, in the DFT code, 3 runs (81 atoms): 2,486 to 6,105 s each on 16 vCPUs (AMD EPYC, Intel Xeon).", "r²SCAN+rVV10 points that settle a saddle, and its search for lower states, in the DFT code, 4 runs (81 atoms): 2,471 to 5,429 s each on 16 vCPUs (AMD EPYC, Intel Xeon).", "r²SCAN+rVV10 points that settle a saddle, and its search for lower states, in the DFT code (81 atoms): 1,642 s on 32 vCPUs (AMD EPYC).", "r²SCAN+rVV10 single point of a clean slab, with the search for lower states, in the DFT code (80 atoms): 6,576 s on 16 vCPUs (Intel Xeon).", "r²SCAN+rVV10 states of a free atom in the DFT code (1 atoms): 323 s on 8 vCPUs (AMD EPYC).", "r²SCAN+rVV10 single points for the adatom's vibrations in the DFT code, 6 runs (81 atoms): 1,467 to 2,358 s each on 16 vCPUs (AMD EPYC, AMD EPYC 9755, Intel Xeon, Intel Xeon 6975P-C).", "PBEsol relaxation of a bulk metal in the DFT code (1 atoms): 7 s on 8 vCPUs (AMD EPYC).", "PBEsol relaxation of a clean slab, 2 runs (80 atoms): 63 to 334 s each on 16 vCPUs (AMD EPYC).", "PBEsol single point of a clean slab, with the search for lower states, in the DFT code (80 atoms): 290 s on 16 vCPUs (AMD EPYC).", "PBEsol states of a free atom in the DFT code (1 atoms): 16 s on 8 vCPUs (AMD EPYC).", "PBEsol points that settle a minimum, and its search for lower states, in the DFT code, 3 runs (81 atoms): 561 to 1,971 s each on 16 vCPUs (AMD EPYC, Intel Xeon).", "PBEsol points that settle a saddle, and its search for lower states, in the DFT code, 5 runs (81 atoms): 552 to 983 s each on 16 vCPUs (AMD EPYC, Intel Xeon).", "RPBE relaxation of a bulk metal in the DFT code (1 atoms): 7 s on 8 vCPUs (AMD EPYC).", "RPBE relaxation of a clean slab, 2 runs (80 atoms): 54 to 359 s each on 16 vCPUs (AMD EPYC).", "RPBE single point of a clean slab, with the search for lower states, in the DFT code (80 atoms): 329 s on 16 vCPUs (AMD EPYC).", "RPBE states of a free atom in the DFT code (1 atoms): 24 s on 8 vCPUs (AMD EPYC).", "RPBE points that settle a minimum, and its search for lower states, in the DFT code, 3 runs (81 atoms): 368 to 560 s each on 16 vCPUs (AMD EPYC).", "RPBE points that settle a saddle, and its search for lower states, in the DFT code, 5 runs (81 atoms): 630 to 955 s each on 16 vCPUs (AMD EPYC, Intel Xeon)."]}